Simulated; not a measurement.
{"formula": "Nb2MnFe3", "space_group": "P6_3/mmc", "property": "optical response and colour of a metal", "method": {"name": "r²SCAN", "program": "dft", "known_error": "In our tests on 21 metals, its reflectance near 633 nm missed the measured one by 4 percentage points in the median, but by 19 to 28 in copper, TiN and AuAl₂, and in an earlier test by 38 in VN."}, "notes": ["The spectrum is that of independent particles, without local fields or spin–orbit coupling. The free electrons' damping isn't calculated, but taken as 0.1 eV. The transitions between bands are smeared by 0.1 eV, and their lifetimes, which would smooth peaks and dips, are left out.", "A reflectance is a flat surface's at normal incidence, and the colour is that of its mirror reflection in daylight. They and ε are means over polarisations. The film is free-standing and has that mean ε, and the sunlight is AM1.5G. The sphere is far smaller than the wavelength, and a value for a range is a mean over photon energy.", "These are the figures of the magnetic order that is given, and can change much with that order. The plasma energy and colour can be far off if the moments are false. Its magnetic order, with its orbitals, has less symmetry than the structure, and so adds to any difference between polarisations. Domains, or warmth, would average that part out.", "The lowest plasmon is taken as the first energy at which ε₁ rises through zero with an ε₂ under 2, or under 5 if that zero is sharp. The strongest peak of energy loss can lie far higher. Over 8 eV ε₁ often grazes zero, so the plasmon can be many eV wide, and another zero could have counted. Its energy hasn't been tested against measurement.", "The remaining notes are on the crystal's structure and ground state.", "r²SCAN puts the magnetic metals Cr, Fe and Co too low in energy beside many of their compounds, so one that has been made can seem unstable, most of all where that element is among its competing phases.", "r²SCAN can give a metal moments that are too large, or that the real one lacks, and can choose the wrong order."], "caution": "The crystal's structure or ground state is in some doubt; see the notes after the results.", "values": {"unscreened_plasma_energy_of_free_electrons_eV": 2.23, "least_unscreened_plasma_energy_over_polarisations_eV": 1.79, "polarisation_of_plasmon_and_onset": "across c", "lowest_plasmon_eV": 9.58, "interband_onset_eV": null, "reflectance_percent": {"450 nm": 57, "550 nm": 61, "633 nm": 63, "650 nm": 63}, "permittivity_at_633_nm": {"ε1": -3.2, "ε2": 32}, "interband_ε2": {"0.5 eV": 104, "0.75 eV": 86, "1 eV": 62, "1.25 eV": 49, "1.5 eV": 39, "2 eV": 31, "3 eV": 18, "5 eV": 11}, "plasmonic_quality_−ε1/ε2_at_633_nm": 0.1, "colour_CIELAB": {"L*": 82, "a*": 0, "b*": 4, "C*": 4}, "sunlight_absorbed_by_an_opaque_piece_percent": 36, "daylight_through_a_10_nm_film_percent": 15, "width_of_hyperbolic_range_eV": 0.0, "absorption_of_a_small_sphere_in_water_um2_per_um3": {"400 to 700 nm": 11, "700 to 1350 nm": 3.3}, "mean_interband_ε2_from_800_to_2500_nm": 66}, "structure": {"cell": {"a": 4.862, "c": 8.062}, "sites": [["Nb", "4f", "1/3", "2/3", 0.0602], ["Mn", "2a", 0, 0, 0], ["Fe", "6h", 0.8302, 0.6604, 0.25]], "relaxed_in": "r²SCAN", "starting_structure": "a calculated one from the Open Quantum Materials Database"}, "ground_state": {"method": "r²SCAN", "program": "dft", "energy_above_hull_meV_per_atom": 36, "magnetic_order": "ferrimagnetic"}, "notes_on_the_results": {"notes": ["The free electrons' plasma energy is 2.23 eV (2.4 across c and 1.8 along c). The plasmon is given for light polarised across c, where the crystal conducts best. That polarisation's ε₁ first rises through zero at 0.13 eV, but with an ε₂ of 353 that is too damped to count as a plasmon. The lowest zero that is sharp, or has little loss, is the plasmon at 9.58 eV.", "For light polarised across c, the ε₂ of the transitions between bands is already over 1 at 0.3 eV, the lowest energy that is looked at, so no onset is given. A clear window, in which it stays under 1 just above the plasmon, is looked for only where the plasmon lies under 5 eV.", "The absorption of a small sphere of it in water has no strong, clear peak between 0.5 and 5 eV, but rises to 47 μm² per μm³ by 5 eV. The sphere's plasmon needs ε₁ near −3.5 and a small ε₂.", "From 0.97 eV to 1.87 eV, ε₁ is negative for one polarisation and positive for another. But to count as hyperbolic it has to be larger in size than ε₂ in both, and no such range is 0.05 eV wide. Within that stretch it comes nearest at 1.32 eV, where ε is −9.2 + 47i across c and 7.8 + 42i along c.", "The remaining notes are on the crystal's structure and ground state.", "In its magnetic order, a distortion shifts atoms by up to 0.05 Å, which is averaged out in the structure that is given."]}, "run_times": {"this_property": ["r²SCAN single point with independent-particle optics (12 atoms, 600 k-points, 204 bands, k·p interpolation between the k-points, spin-polarised): 1.8 min on 16 vCPUs (AMD EPYC)."]}}